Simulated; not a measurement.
{"formula": "Tl2Fe2Br7", "space_group": "Cm", "property": "effective masses", "method": {"name": "r²SCAN+U+rVV10 without spin–orbit coupling or phonons, as the bare bands' conductivity masses, averaged over each edge's carriers at 300 K", "program": "The DFT code and BoltzTraP2 26.3.1"}, "notes": ["A carrier's mass is the harmonic mean over directions.", "The distance to the next band is the least at one k-point, among the states within 0.1 eV of the edge.", "A density-of-states mass is that of one band with both spins which would hold as many carriers.", "Spin–orbit coupling on its heavy atoms can change the masses markedly.", "The moments are held in their order, which a real crystal may have lost at 300 K. Another order, even of nearly the same energy, can halve or double a heavy mass.", "These masses can depend strongly on the U, and with the same U two codes differed by a quarter in one of our tests. Real carriers in such a crystal may hop as small polarons, which are left out.", "Coordinates of k are in the reciprocal axes of the conventional cell.", "The remaining notes are on the crystal's structure and ground state.", "In our tests on five chlorides and bromides, the gap in r²SCAN with a U was up to 1.5 eV too narrow.", "r²SCAN+U+rVV10 can choose the wrong magnetic order, or give one to a crystal that really has none.", "With a U, an order of the d orbitals can distort a crystal far more than it really does."], "caution": "Some of these results are doubtful; see the notes after them.", "structure": {"cell": {"a": 10.752, "b": 11.241, "c": 6.847, "beta": 110.28}, "sites": [["Tl", "4b", 0, 0.2434, 0], ["Fe", "2a", 0.1609, 0, 0.5513], ["Fe", "2a", 0.745, 0, 0.4186], ["Br", "2a", 0.1536, 0, 0.2008], ["Br", "2a", 0.5115, 0, 0.2859], ["Br", "2a", 0.8217, 0, 0.7856], ["Br", "4b", 0.1821, 0.187, 0.7185], ["Br", "4b", 0.3202, 0.3265, 0.3008]], "relaxed_in": "r²SCAN+U+rVV10 (U = 2.5 eV on Fe)", "starting_structure": "a calculated one from the Alexandria database"}, "values": {"electron_mass_mₑ": 14, "electron_masses_by_direction_mₑ": {"at 9° from c": 8.1, "at 9° from the normal to the bc plane": 19, "along b": 22}, "electron_density_of_states_mass_mₑ": 7.6, "effective_density_of_conduction_states_at_300_K_per_cm3": 5.3e+20, "conduction_bottom_at": "zone-boundary point k = (1, 0, −0.5)", "distance_to_the_next_conduction_band_of_its_spin_eV": 0.0, "distance_to_the_conduction_bottom_of_the_other_spin_eV": 1.36, "hole_mass_mₑ": 4.4, "hole_masses_by_direction_mₑ": {"at 2° from a": 2.8, "along b": 4.6, "at 2° from the normal to the ab plane": 9.3}, "hole_density_of_states_mass_mₑ": 4.6, "effective_density_of_valence_states_at_300_K_per_cm3": 2.5e+20, "valence_top_at": "near k = (0.17, 0, 0.17)", "distance_to_the_next_valence_band_of_its_spin_eV": 0.03, "distance_to_the_valence_top_of_the_other_spin_eV": 0.03}, "ground_state": {"method": "r²SCAN+U+rVV10", "program": "dft", "energy_above_hull_meV_per_atom": 88, "magnetic_order": "ferrimagnetic", "kind_of_order_is_decided_in_this_method": false}, "notes_on_the_results": {"notes": ["HSE06 puts the conduction bottom at zone-boundary point k = (0, 0, 0.5), so the electrons' masses may differ from these.", "HSE06 puts the valence top at zone-boundary point k = (1, 0, −0.5), so the holes' masses may differ from these.", "The remaining notes are on the crystal's structure and ground state.", "The crystal's relaxation moved far from the starting structure.", "The crystal's relaxation began in space group C2/m with 11 atoms in the primitive cell, and didn't keep that symmetry.", "The magnetic order is undecided, since the order that was lowest in rougher runs has no final run on this structure.", "The pattern of the opposed spins is in doubt, since the order that was lowest in rougher runs seems to lack a change of structure by which the ground state gained.", "Against the structure on which the magnetic orders were first compared, the lowest one's relaxation shifts atoms by up to 1.42 Å."], "on_the_method": {"known_error": "We have no test on magnets or on bands as narrow as its electrons' and holes', whose masses depend strongly on the functional and the U, and whose real carriers often hop as small polarons."}}, "run_times": {"this_property": ["r²SCAN+U+rVV10 single point with band energies, 6 runs (11 atoms, 96 k-points, spin-polarised): from 20 s (bands at 2 k-points) to 1.9 min (bands at 320 k-points) on 16 vCPUs (Intel Xeon), summing to 7.0 min.", "BoltzTraP2, band interpolation and Boltzmann transport (11 atoms, 11 bands, 559 irreducible k-points): 7 s on 4 vCPUs (AMD EPYC).", "Together these used 1.9 vCPU-hours."]}}